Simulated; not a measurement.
{"formula": "Ta2O5", "space_group": "Pbam", "property": "surface energy and band edges", "of": {"face": "(1 1 0)", "termination": "O, with O at 0.18 Å and Ta at 0.47 Å beneath it as cut"}, "method": {"name": "r²SCAN on a slab, with HSE06 for the band edges that are marked so", "program": "dft", "known_error": "In our tests on ten faces, ionisation energies were on average 0.4 eV off in HSE06 and 0.8 in r²SCAN, and up to 1.1 and 1.7 too low (MgO), and seven faces' affinities 0.3 and 0.4 eV off on average, and up to 0.9 and 1.2; the surface energy is untested."}, "notes": ["The band edges are the crystal's own, and leave out the face's states in the gap.", "The cut breaks 4.2 Ta–O (2.05 Å) bonds per nm², for the two new faces together.", "The slab is bare and stoichiometric. A learned potential (PET-OMat) chose its cut and starting positions, from which r²SCAN relaxed it, with its middle held. A reconstruction may have been missed.", "The values leave out spin–orbit coupling.", "The remaining notes are on the crystal's structure and ground state.", "In a wide-gap oxide of Ti, V, Nb, Ta, Mo or W, the gap in r²SCAN is typically 0 to 15% below the measured edge of absorption, by our tests."], "caution": "Some of these results are doubtful; see the notes after them.", "structure": {"cell": {"a": 5.603, "b": 12.125, "c": 3.563}, "sites": [["Ta", "4g", 0.1471, 0.1424, 0], ["O", "2a", 0, 0, 0], ["O", "4g", -0.1177, 0.2281, 0], ["O", "4h", 0.2364, 0.618, 0.5]], "relaxed_in": "r²SCAN", "starting_structure": "a calculated one from the Materials Project", "slab": {"atoms": 56, "thickness_A": 20.3, "surface_cell": {"a": 3.56, "b": 13.36, "gamma": 90.0}}}, "values": {"surface_energy_J_per_m2": 0.65, "ionisation_energy_eV": 7.66, "electron_affinity_eV": 4.1, "ionisation_energy_hse06_eV": 8.4, "electron_affinity_hse06_eV": 3.81, "gap_at_face_eV": 2.39, "filled_surface_states_above_valence_top_eV": 1.17, "tensile_surface_stress_averaged_over_directions_N_per_m": 0.4, "outer_atoms_move_out_from_slab_middle_A": {"O": 0.22}}, "measured": ["Measured on Ta2O5 (phase not stated): electron affinity 3.3 eV."], "ground_state": {"method": "r²SCAN", "program": "dft", "energy_above_hull_meV_per_atom": 114, "magnetic_order": "none"}, "notes_on_the_results": {"notes": ["The surface stress isn't converged with thickness: a thinner slab gives 0.7 N/m.", "The remaining notes are on the crystal's structure and ground state.", "The crystal's relaxation moved far from the starting structure.", "The crystal lies 114 meV per atom above another structure of this formula, one built by analogy with a form of Nb₂O₅, in space group C2/c.", "Another structure of this formula, one from the Materials Project in space group C2/m, lies 101 meV per atom below the crystal."]}, "run_times": {"this_property": ["The learned potential PET-OMat, first guess at the structure, which DFT may not use (14 atoms): 5 s on 4 vCPUs (AMD EPYC).", "The learned potential PET-OMat, screening and relaxations of candidate slabs, 3 runs (at most 128 atoms): from 74 s (1 face) to 13 min (13 faces) on 16 vCPUs (AMD EPYC), summing to 17 min.", "r²SCAN relaxation in a fixed cell, 6 runs (cell with vacuum): from 37 s (56 atoms, 6 k-points, 8 steps) to 3.5 min (56 atoms, 10 k-points, 17 steps) on 16 vCPUs (Intel Xeon), summing to 8.1 min.", "r²SCAN single point, 5 runs (cell with vacuum): from 26 s (56 atoms, 8 k-points) to 72 s (84 atoms, 8 k-points) on 16 vCPUs (Intel Xeon), summing to 3.5 min.", "r²SCAN single point, 7 runs: from 15 s (14 atoms, 64 k-points) to 52 s (28 atoms, 12 k-points, cell with vacuum) on 4 vCPUs (Intel Xeon), summing to 3.2 min.", "r²SCAN single point with band energies, 3 runs (cell with vacuum): from 50 s (56 atoms, 12 k-points, bands at 23 k-points) to 97 s (84 atoms, 8 k-points, bands at 18 k-points) on 16 vCPUs (Intel Xeon), summing to 3.9 min.", "r²SCAN single point with band energies, 2 runs (14 atoms, bands at 1 k-point): 9 s (30 k-points) and 14 s (24 k-points) on 4 vCPUs (Intel Xeon).", "HSE06 single point with band energies (14 atoms, 24 k-points, bands at 1 k-point): 11 s on 16 vCPUs (Intel Xeon).", "HSE06 single point, 3 runs (cell with vacuum): from 47 s (28 atoms, 4 k-points) to 2.3 min (56 atoms, 3 k-points) on 16 vCPUs (Intel Xeon), summing to 4.2 min.", "Together these used 10 vCPU-hours.", "These runs were for 3 cuts of its faces together."]}}